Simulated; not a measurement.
{"material": "Fm-3m ZrN(100) on C2/m NbTe₂(20-1)", "family": "joints between two conductors", "design": {"substrate": "NbTe2", "film": "ZrN", "fit": 1}, "method": "One abrupt interface between two stoichiometric slabs in vacuum, at 0 K, with the film strained to the substrate. Each crystal was relaxed beforehand in r²SCAN+rVV10 in VASP. The learned potential PET-MAD ranked its faces and endings, and with D3 chose the arrangement, and but for a ferromagnet set the film's thinning and inner displacements and each slab's far face, which DFT holds as they are. r²SCAN+rVV10 in our DFT code (PAW, 480 eV, dipole correction) relaxed up to 6 Å on each side of the interface, and the same atoms of each slab alone, for up to three pairs of endings. The values are those of the pair with the highest work of separation less what its two cuts cost in the potential.", "check_against_measurements": {"summary": "The works were compared with published values for 30 pairs. The 6 pairs of solid elements, whose values rest on estimated surface energies, were 0.27 J/m² off (root mean square), but the 24 of a metal on a carbide, nitride or boride, mostly measured as liquid drops and then raised by 28% (the median by which the solid metals' calculated surface energies exceed their liquids' measured surface tensions), were 1.3 J/m² too high on average, and their differences hardly beat predicting none (1.15 against 1.26 J/m²). The work functions of 41 faces, nearly all of elements, were 0.31 eV off, and 0.11 eV too low on average. Works between other compounds, and the distance, are unchecked. About a fifth of the library was added after this comparison: most of its magnets, ordered alloys and semimetals, every crystal of over 24 atoms, and those with Pr, Nd or a noble gas.", "properties": {"work of separation": {"bar": "missed, with an error in a change of 1.18 J/m², against a bar of 0.45 and 1.44 for predicting no change", "least_change_taken_as_resolved": "1.45 J/m²"}, "contact potential": {"bar": "missed, with an error in a change of 0.41 eV, against a bar of 0.30 and 0.82 for predicting no change", "least_change_taken_as_resolved": "0.45 eV"}}}, "warnings": ["Nothing tests whether the two crystals would react, or whether this interface could be grown. Other faces, endings or oxygen contents can give very different values."], "substrate": {"formula": "NbTe2", "space_group": "C2/m", "lattice_lengths_A": [14.805, 3.678, 9.427], "face": "(20-1)", "cells_in_the_ending": 1, "outer_planes_before_relaxing": "Te₂, Te at 0.6 Å, Nb₃ at 2.0 Å", "bare_work_function_eV": 5.09}, "film": {"formula": "ZrN", "space_group": "Fm-3m", "lattice_lengths_A": [4.58, 4.58, 4.58], "face": "(100)", "cells_in_the_ending": 1, "outer_planes_before_relaxing": "ZrN, ZrN at 2.3 Å", "bare_work_function_eV": 2.12}, "fit": "7 cells of ZrN(100) on 2 of NbTe₂(20-1), with [013] along [010], in 71.6 Å² and 120 atoms; the film is strained by +2.1% and −4.5% in the plane and +0.7% along its normal", "values": {"work_of_separation_J_per_m2": 1.47, "shortest_distance_across_A": 2.96, "contact_potential_eV": -2.97}, "standard_errors": {}, "definitions": {"work_of_separation_J_per_m2": "The energy to part the interface into two relaxed slabs, with the film still strained.", "shortest_distance_across_A": "The shortest distance between an atom of the substrate and one of the film.", "contact_potential_eV": "The film's work function less the substrate's, on the bare faces that join."}, "search": ["the learned potential PET-MAD, with D3's dispersion, relaxed 32 placings, and has a work of separation of 1.46 J/m² for this one", "NbTe₂ ends, before relaxing and in one cell of its face, in Te₂, Te at 0.6 Å, Nb₃ at 2.0 Å", "ZrN ends, before relaxing and in one cell of its face, in ZrN, ZrN at 2.3 Å"], "other_endings": [], "bonding": "shortest distance across 2.96 Å (Zr–Te, the film's atom first); contacts within 1.17 times their covalent radii and 0.7 Å of both atoms' shortest: Zr–Te 11.2 per nm² at 2.96–3.54 Å", "structure": {"cell_A": [[-7.357, 0.0, 0.0], [1.839, -9.736, 0.0], [0.0, 0.0, 38.4]], "symbols": "Te Te Te Nb Nb Nb Te Te Te Te Te Te Nb Nb Nb Te Te Te Te Te Te Nb Nb Nb Te Te Te Te Te Te Nb Nb Nb Te Te Te Zr N Zr N Zr N Zr N Zr N Zr N Zr N Zr N Zr N Zr N Zr N Zr N Zr N Zr N Zr N Zr N Zr N Zr N Zr N Zr N Zr N Zr N Zr N Zr N Zr N Zr N Zr N Zr N Zr N Zr N Zr N Zr N Zr N Zr N Zr N Zr N Zr N Zr N Zr N Zr N Zr N Zr N", "substrate_atoms": 36, "positions_from_the_learned_potential_A": [[-5.52, -1.14, 6.65], [-0.0, -4.24, 6.69], [-5.52, -7.59, 7.18], [0.0, -0.47, 8.57], [-5.52, -3.24, 8.62], [-0.0, -6.01, 8.69], [-0.0, -8.62, 10.04], [-0.0, -2.27, 10.53], [-5.52, -5.33, 10.59], [-5.48, -7.66, 13.36], [-5.52, -1.0, 13.37], [0.03, -4.39, 13.82], [0.15, -6.91, 15.3], [-2.06, -9.72, 15.39], [-5.62, -2.78, 15.37], [-5.55, -5.33, 16.94], [-0.03, -8.76, 17.19], [-0.02, -2.05, 17.29], [-1.84, -1.14, 6.65], [-3.68, -4.24, 6.69], [-1.84, -7.59, 7.18], [-3.68, -0.47, 8.57], [-1.85, -3.24, 8.62], [-3.68, -6.01, 8.69], [-3.68, -8.62, 10.04], [-3.68, -2.27, 10.53], [-1.84, -5.33, 10.59], [-1.85, -7.61, 13.51], [-1.87, -0.92, 13.51], [-3.67, -4.36, 13.97], [-3.77, -6.93, 15.37], [-5.37, -9.7, 15.36], [-1.7, -2.84, 15.33], [-1.8, -5.42, 16.9], [-3.72, -8.73, 17.37], [-3.66, -2.21, 17.19], [0.59, -6.39, 31.53], [-0.06, -8.48, 31.75], [-1.64, -5.7, 29.33], [0.59, -6.39, 29.36], [0.59, -6.39, 27.04], [-6.11, -4.31, 27.04], [-1.64, -5.7, 24.74], [0.59, -6.39, 24.74], [0.59, -6.39, 22.44], [-1.64, -5.7, 22.36], [-1.65, -5.68, 20.07], [0.59, -6.4, 20.14], [-5.19, -9.17, 31.53], [-0.33, -1.52, 31.75], [-0.07, -8.48, 29.33], [-5.19, -9.18, 29.36], [-5.19, -9.18, 27.04], [-4.53, -7.09, 27.04], [-0.06, -8.48, 24.74], [-5.19, -9.17, 24.74], [-5.19, -9.17, 22.47], [-0.07, -8.48, 22.4], [-0.06, -8.48, 20.17], [-5.22, -9.18, 20.21], [-5.45, -2.22, 31.53], [-6.11, -4.31, 31.75], [-0.33, -1.53, 29.33], [-5.45, -2.22, 29.36], [-5.45, -2.22, 27.04], [-4.79, -0.13, 27.04], [-0.33, -1.53, 24.74], [-5.45, -2.22, 24.74], [-5.45, -2.23, 22.45], [-0.33, -1.53, 22.41], [-0.32, -1.54, 20.2], [-5.45, -2.22, 20.17], [-3.87, -5.0, 31.53], [-4.53, -7.09, 31.75], [-6.11, -4.31, 29.33], [-3.87, -5.0, 29.36], [-3.87, -5.0, 27.04], [-3.22, -2.92, 27.04], [-6.11, -4.31, 24.74], [-3.88, -5.0, 24.74], [-3.87, -5.0, 22.44], [-6.11, -4.31, 22.35], [-6.09, -4.33, 20.11], [-3.86, -5.0, 20.11], [-2.3, -7.78, 31.53], [-4.79, -0.13, 31.75], [-4.53, -7.09, 29.33], [-2.3, -7.78, 29.36], [-2.3, -7.78, 27.04], [-1.64, -5.7, 27.04], [-4.53, -7.09, 24.74], [-2.3, -7.78, 24.74], [-2.3, -7.77, 22.45], [-4.53, -7.09, 22.35], [-4.53, -7.1, 20.14], [-2.27, -7.77, 20.18], [-2.56, -0.83, 31.53], [-3.22, -2.92, 31.75], [-4.8, -0.14, 29.33], [-2.56, -0.83, 29.36], [-2.56, -0.83, 27.04], [-0.07, -8.48, 27.04], [-4.79, -0.14, 24.74], [-2.56, -0.83, 24.74], [-2.57, -0.83, 22.46], [-4.8, -0.13, 22.38], [-4.8, -0.12, 20.16], [-2.56, -0.82, 20.18], [-0.98, -3.61, 31.53], [-1.64, -5.7, 31.75], [-3.22, -2.92, 29.33], [-0.98, -3.61, 29.36], [-0.98, -3.61, 27.04], [-0.33, -1.52, 27.04], [-3.22, -2.92, 24.74], [-0.99, -3.61, 24.74], [-0.99, -3.62, 22.45], [-3.22, -2.92, 22.38], [-3.23, -2.89, 20.15], [-0.99, -3.62, 20.15]], "relaxed_positions_A": [[-5.52, -1.14, 6.65], [-0.0, -4.24, 6.69], [-5.52, -7.59, 7.18], [0.0, -0.47, 8.57], [-5.52, -3.24, 8.62], [-0.0, -6.01, 8.69], [-0.0, -8.62, 10.04], [-0.0, -2.27, 10.53], [-5.52, -5.33, 10.59], [-5.52, -7.77, 13.29], [-5.53, -1.12, 13.25], [-0.03, -4.47, 13.8], [-0.0, -7.05, 15.17], [-2.02, -9.89, 15.27], [-5.54, -2.9, 15.26], [-5.58, -5.47, 16.8], [-0.01, -8.9, 17.08], [-0.03, -2.21, 17.15], [-1.84, -1.14, 6.65], [-3.68, -4.24, 6.69], [-1.84, -7.59, 7.18], [-3.68, -0.47, 8.57], [-1.85, -3.24, 8.62], [-3.68, -6.01, 8.69], [-3.68, -8.62, 10.04], [-3.68, -2.27, 10.53], [-1.84, -5.33, 10.59], [-1.88, -7.78, 13.3], [-1.87, -1.06, 13.41], [-3.7, -4.5, 13.8], [-3.69, -7.07, 15.21], [-5.37, -9.86, 15.24], [-1.9, -2.93, 15.27], [-1.85, -5.54, 16.83], [-3.75, -8.84, 17.25], [-3.73, -2.28, 17.19], [0.59, -6.69, 31.43], [-0.06, -8.78, 31.65], [-1.64, -6.0, 29.24], [0.59, -6.69, 29.27], [0.59, -6.69, 26.95], [-6.11, -4.61, 26.95], [-1.64, -6.0, 24.64], [0.59, -6.69, 24.64], [0.58, -6.68, 22.35], [-1.64, -6.0, 22.24], [-1.65, -5.98, 19.94], [0.58, -6.7, 20.06], [-5.19, -9.47, 31.43], [-0.33, -1.82, 31.65], [-0.06, -8.78, 29.24], [-5.19, -9.48, 29.27], [-5.19, -9.47, 26.95], [-4.53, -7.39, 26.95], [-0.06, -8.78, 24.64], [-5.19, -9.47, 24.64], [-5.19, -9.47, 22.37], [-0.06, -8.78, 22.29], [-0.06, -8.78, 20.05], [-5.21, -9.49, 20.12], [-5.45, -2.52, 31.43], [-6.11, -4.61, 31.65], [-0.33, -1.83, 29.24], [-5.45, -2.52, 29.27], [-5.45, -2.52, 26.95], [-4.79, -0.43, 26.95], [-0.33, -1.83, 24.64], [-5.45, -2.52, 24.64], [-5.45, -2.53, 22.37], [-0.32, -1.83, 22.3], [-0.3, -1.84, 20.07], [-5.46, -2.53, 20.11], [-3.87, -5.3, 31.43], [-4.53, -7.39, 31.65], [-6.11, -4.61, 29.24], [-3.87, -5.3, 29.27], [-3.87, -5.3, 26.95], [-3.22, -3.22, 26.95], [-6.11, -4.61, 24.64], [-3.87, -5.3, 24.64], [-3.86, -5.31, 22.36], [-6.1, -4.61, 22.23], [-6.07, -4.63, 19.97], [-3.86, -5.3, 20.06], [-2.3, -8.08, 31.43], [-4.79, -0.43, 31.65], [-4.53, -7.39, 29.24], [-2.3, -8.08, 29.27], [-2.3, -8.08, 26.95], [-1.64, -6.0, 26.95], [-4.53, -7.39, 24.64], [-2.3, -8.08, 24.64], [-2.28, -8.07, 22.36], [-4.53, -7.39, 22.23], [-4.53, -7.4, 20.0], [-2.26, -8.07, 20.11], [-2.56, -1.13, 31.43], [-3.22, -3.21, 31.65], [-4.79, -0.44, 29.24], [-2.56, -1.13, 29.27], [-2.56, -1.13, 26.95], [-0.06, -8.78, 26.95], [-4.79, -0.43, 24.64], [-2.56, -1.13, 24.64], [-2.56, -1.13, 22.37], [-4.8, -0.43, 22.24], [-4.8, -0.43, 20.01], [-2.55, -1.12, 20.12], [-0.98, -3.91, 31.43], [-1.64, -6.0, 31.65], [-3.22, -3.22, 29.24], [-0.98, -3.91, 29.27], [-0.98, -3.91, 26.95], [-0.33, -1.82, 26.95], [-3.22, -3.22, 24.64], [-0.98, -3.91, 24.64], [-0.98, -3.93, 22.36], [-3.21, -3.22, 22.27], [-3.23, -3.2, 20.05], [-0.99, -3.92, 20.08]], "largest_force_eV_per_A": 0.075}, "run_times": ["structure search with the learned potential PET-MAD and D3 (120 atoms): 139 s on 16 vCPUs (AMD EPYC).", "r²SCAN+rVV10 relaxation of a slab in our DFT code, 3 runs (36 to 120 atoms): 50 to 840 s each on 16 vCPUs (AMD EPYC, Intel Xeon).", "r²SCAN+rVV10 single point of a slab in our DFT code, 3 runs (36 to 120 atoms): 33 to 359 s each on 16 vCPUs (AMD EPYC, Intel Xeon)."]}